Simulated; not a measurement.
{"formula": "MnHP2O7", "space_group": "P2_1/c", "property": "magnetic ground state among collinear orders", "method": {"name": "r²SCAN+U (U = 1.7 eV on Mn)", "program": "dft", "known_error": "On oxides and halides with a U in our tests, it told rightly whether a magnet has a net moment or is an antiferromagnet in 158 of 184, missed measured ordered moments by 0.3 μB on average, and gave an order to 10 of 11 that really have none. Its competing phases and elements may have used one too. Put on one zero, their energies agreed within 0.13 meV per atom in nine of ten, but about one magnetic run in fifty ended in another state."}, "notes": ["The moments are spins alone, and a site's is that within a sphere whose radius is about 0.4 of its atom's shortest bond.", "A label such as O7 counts that element's sites, in the structure's order.", "In our tests on oxides, the gap in r²SCAN with a U missed measured ones by 0.5 eV on average, and was about as often too wide as too narrow."], "caution": "Some of these results are doubtful; see the notes after them.", "values": {"magnetic_order": "antiferromagnetic", "kind_of_order_is_decided_in_this_method": true, "net_moment_μB_per_formula_unit": 0.0, "site_moments_μB": {"Mn": [3.32, -3.32], "O7": [0.04, -0.04]}, "list_of_orders": [{"order": "the ground state's order (spins opposed in all of the Mn–Mn pairs at 3.45 Å, none at 4.87 Å and none at 5.31 Å)", "energy_meV_per_magnetic_atom": -1.8}, {"order": "spins opposed in none of the Mn–Mn pairs at 3.45 Å, all at 4.87 Å and none at 5.31 Å", "energy_meV_per_magnetic_atom": -1.8}, {"order": "spins opposed in all of the Mn–Mn pairs at 3.45 Å, none at 4.87 Å and half at 5.31 Å", "energy_meV_per_magnetic_atom": -0.1}, {"order": "parallel spins", "energy_meV_per_magnetic_atom": 0}]}, "structure": {"cell": {"a": 4.943, "b": 12.65, "c": 8.598, "beta": 113.48}, "sites": [["Mn", "4e", 0.133, 0.1265, 0.0059], ["H", "4e", 0.4835, 0.1708, 0.609], ["P", "4e", 0.1777, 0.6762, 0.2415], ["P", "4e", 0.4024, 0.0377, 0.7516], ["O", "4e", 0.0762, 0.1499, 0.2084], ["O", "4e", 0.0915, 0.7486, 0.5929], ["O", "4e", 0.1904, 0.0999, 0.8035], ["O", "4e", 0.254, 0.5694, 0.1652], ["O", "4e", 0.3065, 0.5123, 0.5974], ["O", "4e", 0.4534, 0.0916, 0.6063], ["O", "4e", 0.4586, 0.709, 0.388]], "relaxed_in": "r²SCAN+U (U = 1.7 eV on Mn)", "starting_structure": "a measured one from the Crystallography Open Database"}, "ground_state": {"method": "r²SCAN+U", "program": "dft", "energy_above_hull_meV_per_atom": 0}, "notes_on_the_results": {"notes": ["By their coarse meshes of k-points, the list's energies can be several meV off.", "Spins are opposed in all of the Mn–Mn pairs at 3.45 Å and in none at 4.87 Å. The spins form (100) layers 1.2 to 3.3 Å apart, two up and two down.", "This is the lowest state found from 13 collinear starts. The list's distances and energies, per Mn, are from rougher runs with fewer k-points, on the structure relaxed from parallel spins. With the full k-points, and relaxed only where that promised a gain, this state lies 1.8 meV per Mn below parallel spins. Relaxing this order promised next to no gain, so its structure is the one to which the parallel start relaxed. The list leaves out further states, from +0.1 up.", "The electrons with a U may settle in several states, and this is the lowest that a search found in this cell."]}}